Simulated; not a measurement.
{"formula": "Na2AuF8", "space_group": "C2/m", "property": "refractive index and optical absorption", "method": {"name": "r²SCAN by independent particles, moved to HSE06's gap, without excitons, local fields, phonons or spin–orbit coupling", "program": "dft", "known_error": "We have no test on magnets, and in our tests on 54 other crystals with direct gaps over 1.2 eV, it missed the refractive index measured below the gap by 3% on average."}, "notes": ["In a magnet one shift for all transitions is crude, and those within an ion's own shell, which colour many such crystals, are missing. If p, d or f levels of Au form a band edge, spin–orbit coupling mixes them, which can brighten a weak or forbidden transition, though not one that parity forbids, and can shrink the spread between polarisations.", "Spin–orbit coupling, which is left out, widens the band gap by an estimated 0.07 eV, and may move the onsets by as much.", "The onsets share the error of HSE06's gap. We have no test on such magnets, and in our tests on 44 magnetic insulators of 3d metals HSE06 missed the measured gap by 0.7 eV on average.", "The remaining notes are on the crystal's structure and ground state.", "Where the moments lie on non-metals, the gap in r²SCAN can be far narrower than a hybrid functional's.", "r²SCAN can choose the wrong magnetic order, or give one to a crystal that really has none."], "caution": "The crystal's structure or ground state is in some doubt; see the notes after the results.", "structure": {"cell": {"a": 9.759, "b": 7.322, "c": 4.65, "beta": 112.52}, "sites": [["Na", "4i", 0.3377, 0, 0.672], ["Au", "2a", 0, 0, 0], ["F", "4i", 0.1235, 0, 0.7681], ["F", "4i", 0.4245, 0, 0.2823], ["F", "8j", 0.1299, 0.1804, 0.2614]], "relaxed_in": "r²SCAN", "starting_structure": "a calculated one from the Alexandria database"}, "values": {"refractive_index_at_long_wavelengths": 1.64, "electronic_permittivity": 2.69, "refractive_index_at_589_nm": 1.68, "refractive_index_at_589_nm_by_polarisation": {"along b": 1.6, "at 26° from a": 1.63, "at 48° from c": 1.8}, "birefringence_at_long_wavelengths": 0.171, "birefringence_at_589_nm": 0.204, "abbe_number": 21, "onset_of_direct_absorption_at_1_per_μm_eV": 4.12, "onset_above_band_gap_eV": 0.65, "onset_of_direct_absorption_at_10_per_μm_eV": 4.59, "direct_absorption_at_589_nm_per_μm": 0, "efficiency_of_an_ideal_solar_cell_0.5_μm_thick_by_direct_absorption_percent": 0.2}, "ground_state": {"method": "r²SCAN", "program": "dft", "energy_above_hull_meV_per_atom": 35, "magnetic_order": "ferromagnetic", "kind_of_order_is_decided_in_this_method": false}, "notes_on_the_results": {"notes": ["Every transition is moved up by 1.62 eV, which makes the least direct gap 3.47 eV, as in HSE06. That is also its band gap.", "The transition across r²SCAN's least direct gap, at Γ, is forbidden or nearly so: its Kane energy 2|p|²/m is under 0.01 eV. The first transition at that point whose mean Kane energy is 1 eV or more lies 2.60 eV higher.", "Direct absorption that is under 1 per μm, but can still matter in a thick piece, begins at the least direct gap of 3.47 eV.", "Some polarisation reaches 1 per μm at 4.10 eV, and at 4.36 eV all of them do, a spread of 0.26 eV. The first polarisation lies at 41° from a and the last at 22° from a, 63° apart.", "Up to 10 eV, the mean ε₂, smoothed by 0.1 eV, has peaks of 3.7 at 5.1 eV, 4.1 at 6.3 eV and 6.9 at 7.6 eV.", "The remaining notes are on the crystal's structure and ground state.", "The magnetic order is undecided, since the lowest states are too close to rank with confidence."]}, "run_times": {"this_property": ["HSE06 single point with band energies (11 atoms, 45 k-points, bands at 5 k-points, spin-polarised): 26 s on 16 vCPUs (Intel Xeon).", "r²SCAN single point with independent-particle optics (11 atoms, 256 k-points, 64-point k-mesh for the optics, 81 bands, k·p interpolation between the k-points, spin-polarised): 26 s on 16 vCPUs (Intel Xeon).", "r²SCAN single point with independent-particle optics (11 atoms, 256 k-points, 1 k-point for the optics, 17 empty bands, spin-polarised): 27 s on 16 vCPUs (Intel Xeon).", "Together these used 21 vCPU-minutes."]}}